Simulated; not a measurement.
{"formula": "HfV2B4", "space_group": "Immm", "property": "plasma frequency and Fermi velocity", "method": {"name": "r²SCAN", "program": "The DFT code and BoltzTraP2 26.3.1", "known_error": "In our tests on 28 metals, its plasma frequencies missed the measured ones by 13% in the median and were mostly too high, most of all in the magnets Fe and FeSn, at 1.7 and 2.6 times the measured."}, "notes": ["BoltzTraP2 interpolated the bands from 1296 irreducible k-points. The sums over the Fermi surface are at 300 K, without spin–orbit coupling. The plasma frequency is Drude's, unscreened. All electrons are taken to have one mean free path λ, which isn't calculated. Correlations that make electrons heavier are left out."], "structure": {"cell": {"a": 3.053, "b": 3.211, "c": 13.476}, "sites": [["Hf", "2a", 0, 0, 0], ["V", "4j", 0.5, 0, 0.189], ["B", "4i", 0, 0, 0.4294], ["B", "4j", 0.5, 0, 0.3593]], "relaxed_in": "r²SCAN", "starting_structure": "a calculated one from the Alexandria database"}, "values": {"plasma_frequency_eV": 3.21, "rms_fermi_velocity_1e5_m_per_s": 4.55, "resistivity_times_mean_free_path_1e-16_ohm_m2": 23.4, "lowest_plasma_frequency_eV": 2.98, "highest_plasma_frequency_eV": 3.49, "resistivity_times_mean_free_path_along_best_axis_1e-16_ohm_m2": 19.3, "resistivity_times_mean_free_path_along_worst_axis_1e-16_ohm_m2": 29.1}, "ground_state": {"method": "r²SCAN", "program": "dft", "energy_above_hull_meV_per_atom": 93, "magnetic_order": "none"}, "notes_on_the_results": {"notes": ["The plasma frequency is 3.49 eV along a, 3.12 along b and 2.98 along c, with a root mean square of 3.21. On their own k-mesh, these sums have 0.18 states per eV and atom at the Fermi level.", "The resistivity times λ is 19.3 × 10⁻¹⁶ Ω m² along a, 23.7 along b and 29.1 along c, with a harmonic mean of 23.4."]}, "run_times": {"this_property": ["r²SCAN single point with band energies, 3 runs (7 atoms, 675 k-points): from 9 s (bands at 192 k-points) to 15 s (bands at 320 k-points) on 4 vCPUs (AMD EPYC), summing to 37 s.", "r²SCAN single point with band energies, 2 runs (7 atoms, 675 k-points): 7 s (bands at 484 k-points) and 9 s (bands at 1,296 k-points) on 16 vCPUs (AMD EPYC).", "BoltzTraP2, band interpolation and Boltzmann transport, 3 runs (7 atoms, 4 bands): from 4 s (192 irreducible k-points) to 11 s (1,296 irreducible k-points) on 4 vCPUs (AMD EPYC), summing to 20 s.", "Together these used 8.1 vCPU-minutes."]}}